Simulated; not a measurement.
{"formula": "ScNiIrSn", "space_group": "F-43m", "property": "magnetic moments under pressure", "method": {"name": "r²SCAN, from cells of slightly less and more volume with the shape and atoms relaxed, at 0 K", "program": "dft", "known_error": "In our tests of r²SCAN on three strongly magnetic metals, the net moment's fall with pressure was within 12% of the measured one in two of them, but three times too small in YFe₂, and in 29 crystals whose d ln m/d ln V was 1 or more, another meta-GGA found no magnetic order in half, and typically differed by a factor of two in the rest."}, "notes": ["The values leave out spin–orbit coupling.", "The remaining notes are on the crystal's structure and ground state.", "r²SCAN can give a metal moments that are too large, or that the real one lacks, and can choose the wrong order."], "values": {"log_moment_slope_with_log_volume": 1.5, "hydrostatic_bulk_modulus_GPa": 166}, "structure": {"cell": {"a": 6.352}, "sites": [["Sc", "4a", 0, 0, 0], ["Ni", "4c", 0.25, 0.25, 0.25], ["Ir", "4d", 0.75, 0.75, 0.75], ["Sn", "4b", 0.5, 0.5, 0.5]], "relaxed_in": "r²SCAN", "starting_structure": "a calculated one from the Alexandria database"}, "ground_state": {"method": "r²SCAN", "program": "dft", "energy_above_hull_meV_per_atom": 71, "magnetic_order": "antiferromagnetic"}, "notes_on_the_results": {"notes": ["With 2% less and more volume (steps of 0.02 in ln V), and the shape and atoms relaxed, in the same magnetic order, the pressure changes by +3.48 and −3.17 GPa, which is a bulk modulus of 166 GPa.", "The integral of the spin density's size, which is 0.24 μB per atom, changes by −3.07% when squeezed and by +2.92% when stretched, so d ln m/d ln V is 1.50."]}, "run_times": {"this_property": ["r²SCAN relaxation in a fixed cell, 5 runs (8 atoms, 864 k-points, spin-polarised): from 9 s (1 step) to 27 s (5 steps) on 16 vCPUs (AMD EPYC), summing to 93 s."]}}